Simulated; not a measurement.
{"formula": "MoOF3", "space_group": "Cm", "property": "lattice thermal conductivity", "of": {"temperature_K": 300}, "method": {"name": "the phonons' Boltzmann equation with three-phonon, four-phonon and isotope scattering but none by spins, and wave-like tunnelling between branches, on forces from r²SCAN+U+rVV10", "program": "The DFT code, phono3py 4.13 and FourPhonon 1.3, with our own scripts for the force constants", "known_error": "In our test of r²SCAN+rVV10 near 300 K on 14 crystals of layers or chains, and none of molecules, it was typically a factor of 1.4 from the measured value, and mostly too high. None of those was a metal or a magnet, or held hydrogen."}, "notes": ["Those differ slightly, which adds to the error of any difference between the runs, and can by itself fail a check.", "The crystal is taken as perfectly ordered, and any mixing of its elements on one kind of site, as in a solid solution, would usually lower the conductivity, and greatly if their masses differ widely.", "The conductivity is a mean over directions, for the perfect lattice as it is at 0 K, whether or not that survives to this temperature.", "The force constants were fitted to the forces in 70 randomly displaced supercells, with Born charges found by perturbation theory with PBEsol+U, on the crystal as relaxed in that, with a U of 4.38 eV on Mo.", "Across weak bonds the value is the least sure: in three layered crystals, other random supercells moved it by 11 to 24%, and the ratio of the best direction to the worst by up to 37%.", "The strongest bonds set the cubic forces' share, which says little of a loosely held atom.", "The carriers' medians are weighted by the heat that each mode carries, and that of the free path needn't be the product of the other two. These medians follow whichever modes still carry the heat, so more scattering can raise them.", "The carriers' speed along a direction is only its part that way, and the figures that name no direction are of the mean.", "Branches are counted from the lowest at each wavevector.", "The phonons' mesh has 810 wavevectors, and a listed mode's share of the heat is that of all its equivalent wavevectors together. The modes nearest Γ also stand for the longer waves that the mesh misses, so their shares, and those of the lowest frequencies, depend on the mesh. The four-phonon rates are sampled at random, so the lifetime and share of a mode that is scattered mostly that way can be far off.", "Tunnelling between branches is in the conductivity, and is left out of the shares of the heat and of the medians.", "An element's sites are numbered in the order in which the structure lists them.", "The heat capacity and the diffusivity too are the vibrations' alone.", "Wavevectors q are in the reciprocal axes of the conventional cell. After ≡ comes the shortest equivalent one.", "The remaining notes are on the crystal's structure and ground state.", "r²SCAN+U+rVV10 can choose the wrong magnetic order, or give one to a crystal that really has none.", "With a U, an order of the d orbitals can distort a crystal far more than it really does."], "caution": "The crystal's structure or ground state is in some doubt; see the notes after the results.", "structure": {"cell": {"a": 5.554, "b": 8.031, "c": 5.56, "beta": 90.1}, "sites": [["Mo", "2a", 0, 0, 0], ["Mo", "2a", 0.4527, 0, 0.501], ["O", "2a", 0.1994, 0, 0.2407], ["O", "2a", 0.2005, 0, 0.7599], ["F", "2a", 0.7046, 0, 0.2515], ["F", "2a", 0.7093, 0, 0.7652], ["F", "4b", 0.4223, 0.2769, 0.0099], ["F", "4b", 0.4543, 0.2342, 0.5099]], "relaxed_in": "r²SCAN+U+rVV10 (U = 2.7 eV on Mo)", "starting_structure": "a calculated one from the Alexandria database"}, "values": {"conductivity_W_per_m_K": 4.5, "conductivity_by_axis_W_per_m_K": {"a": 5.9, "b": 1.4, "c": 6.2}, "isotopically_pure_conductivity_W_per_m_K": 4.5, "conductivity_in_100_nm_grains_W_per_m_K": 3.8, "conductivity_by_axis_within_one_100_nm_grain_W_per_m_K": {"a": 4.9, "b": 1.1, "c": 5.4}, "frequency_below_which_heat_is_carried_in_100_nm_grains_cm-1": {"50%": 89, "90%": 241}, "percent_of_heat_by_the_lowest_three_branches_in_100_nm_grains": 60, "lattice_thermal_diffusivity_mm2_per_s": 1.7, "isochoric_heat_capacity_MJ_per_m3_K": 2.63, "heat_carriers": {"median_free_path_nm": 10, "median_speed_km_per_s": 3.1, "median_lifetime_ps": 3.0, "percent_of_heat_capacity_that_carries_half_the_heat": 2.2}, "heat_carriers_along_the_best_direction": {"median_speed_km_per_s": 2.6, "median_lifetime_ps": 2.8, "percent_of_heat_capacity_that_carries_half_the_heat": 1.6}, "heat_carriers_along_the_worst_direction": {"median_speed_km_per_s": 1.5, "median_lifetime_ps": 5.3, "percent_of_heat_capacity_that_carries_half_the_heat": 0.51}, "frequency_below_which_heat_is_carried_cm-1": {"50%": 82, "90%": 211}, "percent_of_heat_by_frequency_cm-1": {"0 to 50": 26, "50 to 100": 36, "100 to 150": 21, "150 to 200": 6, "200 to 250": 3, "250 to 300": 2, "300 to 350": 1, "over 350": 5}, "percent_of_heat_by_branch": {"1": 14, "2": 27, "3": 25, "4": 5, "5": 5, "6": 6, "7 to 30": 19}, "modes_that_carry_the_most_heat": [{"branch": 3, "at": "q = (1/9, 1/5, 0)", "equivalent_wavevectors": 4, "frequency_cm-1": 49, "speed_km_per_s": 5.9, "lifetime_ps": 11, "percent_of_heat": 2.5}, {"branch": 3, "at": "q = (1/9, 0, 0)", "equivalent_wavevectors": 2, "frequency_cm-1": 45, "speed_km_per_s": 6.4, "lifetime_ps": 16, "percent_of_heat": 2.1}, {"branch": 3, "at": "q = (0, 1/5, 1/9)", "equivalent_wavevectors": 4, "frequency_cm-1": 48, "speed_km_per_s": 5.7, "lifetime_ps": 8.0, "percent_of_heat": 1.7}, {"branch": 2, "at": "q = (0, 1/5, 1/9)", "equivalent_wavevectors": 4, "frequency_cm-1": 41, "speed_km_per_s": 5.5, "lifetime_ps": 7.8, "percent_of_heat": 1.6}, {"branch": 3, "at": "q = (0, 0, 1/9)", "equivalent_wavevectors": 2, "frequency_cm-1": 43, "speed_km_per_s": 5.9, "lifetime_ps": 11, "percent_of_heat": 1.3}, {"branch": 2, "at": "q = (0, 0, 1/9)", "equivalent_wavevectors": 2, "frequency_cm-1": 38, "speed_km_per_s": 5.8, "lifetime_ps": 11, "percent_of_heat": 1.3}, {"branch": 3, "at": "q = (1/9, 1/5, −1/9)", "equivalent_wavevectors": 4, "frequency_cm-1": 77, "speed_km_per_s": 7.3, "lifetime_ps": 3.6, "percent_of_heat": 1.1}, {"branch": 2, "at": "q = (1/9, 1/5, 0)", "equivalent_wavevectors": 4, "frequency_cm-1": 36, "speed_km_per_s": 4.8, "lifetime_ps": 6.9, "percent_of_heat": 1.1}], "heat_capacity_weighted_anharmonic_linewidth_percent_of_frequency": 2.6, "cubic_forces_at_classical_thermal_displacements_percent_of_harmonic": 17, "four_phonon_percent_of_heat_carrying_phonons_scattering": 21, "tunnelling_percent_of_conductivity": 8}, "ground_state": {"method": "r²SCAN+U+rVV10", "program": "dft", "energy_above_hull_meV_per_atom": 2, "magnetic_order": "antiferromagnetic"}, "notes_on_the_results": {"notes": ["The forces are those of the antiferromagnetic state that was calculated, at 0 K. Its spins or orbitals then have less symmetry than the crystal, so the fit averages the force constants over their domains, and misses the harmonic forces by 2.1%. Heat that the spins carry is left out, and so is their scattering of phonons. That scattering would lower the lattice's part, above all where the spins are disordered. In our test at 300 K, MnF₂, MnO and MnTe, and NiO and Fe₂O₃ with a U, came out at 0.7 to 1.4 times their measured conductivities, but Cr₂O₃ at 3.4 times.", "The conductivity would be 28% higher without four-phonon scattering, and 1% lower in the relaxation-time approximation.", "Our own correction for the longest sound waves, which phono3py's mesh samples poorly, gives 9% of the conductivity.", "The grains' walls are taken to scatter every phonon. The conductivity in grains includes 0.35 W/(m K) of tunnelling, which was calculated again with the walls' scattering added to the modes' widths. The values by axis within one grain include tunnelling.", "Tunnelling isn't calculated again for the mean values without four-phonon scattering and with one isotope of each element, but is held at 0.35 W/(m K).", "By the fitted force constants, the lowest optical mode at Γ is 81 cm⁻¹, with 79% of its kinetic energy on F (70% on F4) and 17% on Mo; and the lowest mode of the waves that double the cell, at the zone-boundary point q = (1, 0, 0) ≡ (0, 1, 0), is 54 cm⁻¹, with 77% of its kinetic energy on Mo (41% on Mo2 and 36% on Mo1), 13% on F and 10% on O. A mode can be low because its atoms are heavy, so these shares needn't show which atom is held most loosely.", "A separate calculation of its harmonic spectrum, by frozen waves, found no imaginary mode at its own wavevectors.", "The remaining notes are on the crystal's structure and ground state.", "The crystal's relaxation began in space group Cmcm with 10 atoms in the primitive cell, and didn't keep that symmetry.", "The gap in r²SCAN+U+rVV10 may be too narrow, but a U on Mo or W can also open a gap in a crystal that is really a metal."]}, "run_times": {"this_property": ["Drawing of randomly displaced supercells: 2 s on 4 vCPUs (AMD EPYC).", "r²SCAN+U+rVV10 single point, 3 runs (2×2×2 k-mesh, spin-polarised): from 29 s to 2.7 min (both of those: 60 atoms) on 16 vCPUs (AMD EPYC), summing to 5.2 min.", "r²SCAN+U+rVV10 single point, with its SCF unconverged, 4 runs (spin-polarised): from 18 min (80 atoms, 12 k-points) to 51 min (100 atoms, 18 k-points) on 16 vCPUs (AMD EPYC), summing to 1.9 h.", "r²SCAN+U+rVV10 single point, 4 runs (spin-polarised): from 17 min (60 atoms, 3×3×3 k-mesh) to 90 min (100 atoms, 18 k-points) on 32 vCPUs, summing to 3.3 h.", "r²SCAN+U+rVV10 single point, 67 runs (spin-polarised): from 38 s (60 atoms, 12 k-points) to 5.5 min (100 atoms, 2×2×2 k-mesh) on 16 vCPUs (AMD EPYC), summing to 2.0 h.", "PBEsol+U single point, 4 runs (20 atoms, spin-polarised): from 14 s (24 k-points, light settings) to 24 s (40 k-points) on 4 vCPUs (AMD EPYC), summing to 76 s.", "PBEsol+U search for the lowest filling of the orbitals, 2 runs (20 atoms, 12 k-points, spin-polarised, light settings): 12 to 54 s each on 4 vCPUs (AMD EPYC).", "PBEsol+U relaxation, 3 runs (20 atoms, spin-polarised): from 14 s (40 k-points, 2 steps) to 38 s (40 k-points, 14 steps) on 16 vCPUs (AMD EPYC), summing to 85 s.", "PBEsol+U single point with band energies, 2 runs (20 atoms, 168 k-points, spin-polarised): 34 s (bands at 54 k-points) and 53 s (bands at 143 k-points) on 16 vCPUs (AMD EPYC).", "PBEsol+U DFPT permittivity and Born charges with their ground state (20 atoms, 60 k-points, 96-point k-mesh for the field's response in a reduced basis, spin-polarised): 4.1 min on 16 vCPUs (AMD EPYC).", "phono3py and FourPhonon, phonon Boltzmann transport with three-phonon scattering and randomly sampled four-phonon processes, after a fit of force constants to given forces (10 atoms, 810 three-phonon q-points): 8.7 min on 16 vCPUs (AMD EPYC).", "Together these used 174 vCPU-hours."]}}